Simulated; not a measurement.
{"formula": "Ba2ZnSi2O7", "space_group": "C2/c", "property": "point defect", "of": {"defect": "Al on Si's site"}, "method": {"name": "HSE06 supercell at one k-point, with the atoms held where r²SCAN left them after a search in PBEsol, and corrected for its size", "program": "VASP 6.6.1, with our DFT code for the band gap and the permittivities, and pydefect 0.10.1 for the correction", "known_error": "Only two deep acceptors' levels were checked, which were 0.06 and 0.13 eV deeper than measured; it binds localised holes less deeply than our study in r²SCAN, by up to 2 eV in the widest gaps."}, "notes": ["Charges from +1 to −1 were calculated, in a supercell of 72 atoms whose images lie 9.6 Å apart. There, at one mean-value k-point, away from Γ, VASP relaxed ten defect structures with PBEsol, and then, with r²SCAN, the best at each charge that the defect held. A relaxation stops, often at its first step in the second functional, once it is predicted to gain under 4 meV more in the first or 8 meV in the second, and that gain is counted. One that runs out of steps may have up to 50 meV left. The size correction (after Kumagai and Oba) uses a static permittivity of 7.6 to 9.8 by axis.", "This Al has no valence electron left to give once the defect's charge is −1, so at +1 the further holes are on the host's atoms. Only the nearest neighbours are listed, so longer bonds may be left out.", "The remaining notes are on the crystal's structure and ground state.", "The gap in r²SCAN is typically 20 to 30% too narrow, by our tests."], "caution": "Some of these results are doubtful; see the notes after them.", "values": {"host_band_gap_eV": 5.92, "stable_charges": [1, 0, -1], "further_charges_may_be_stable": true, "transition_levels": [{"charges": "+1/0", "above_valence_band_eV": 0.52, "below_conduction_band_eV": 5.39}, {"charges": "0/-1", "above_valence_band_eV": 0.97, "below_conduction_band_eV": 4.95}]}, "structure": {"cell": {"a": 8.44, "b": 10.74, "c": 8.448, "beta": 111.07}, "sites": [["Ba", "8f", 0.2263, 0.0424, 0.4738], ["Zn", "4e", 0, 0.7416, 0.25], ["Si", "8f", 0.1141, 0.2816, 0.1371], ["O", "4e", 0, 0.3333, 0.25], ["O", "8f", 0.0286, 0.3525, 0.9555], ["O", "8f", 0.1093, 0.1323, 0.1322], ["O", "8f", 0.199, 0.1573, 0.7649]], "relaxed_in": "r²SCAN", "starting_structure": "a measured one from the Crystallography Open Database"}, "ground_state": {"method": "r²SCAN", "program": "our DFT code", "energy_above_hull_meV_per_atom": 0, "magnetic_order": "none"}, "notes_on_the_results": {"notes": ["VASP then ran HSE06 on four of the defect's structures and on the perfect cell, with the atoms held. Those are the states that were stable in r²SCAN or might become so, and the hybrid hasn't tested any other charge. The valence-band top is the perfect cell's highest level, moved by r²SCAN's step from its k-point to the true top, and the gap of 5.9 eV is HSE06's by our DFT code.", "As the Fermi level rises through the gap, the defect's charge goes from +1 to 0, then −1. (+1/0) lies 0.52 eV above the valence-band top and 5.39 eV below the conduction-band bottom. (0/−1) lies 0.97 eV above the valence-band top and 4.95 eV below the conduction-band bottom.", "Counting from the valence-band top, the study from r²SCAN's energies, in the same gap, has (0/−1) at 1.60 eV. That study's energy at a charge of 0 isn't plain r²SCAN's, whose self-interaction tends to spread a carrier. The trapped hole's energy is taken from its orbital, as calculated in the same structure without that carrier.", "At a charge of −1, it has 4 O at 1.73 to 1.78 Å, where Si had 4 O at 1.60 to 1.68 Å. At a charge of 0, with one unpaired electron and 86% of the atoms' spin on two O, it has 4 O at 1.70 to 1.78 Å, where Si had 4 O at 1.60 to 1.68 Å. At a charge of +1, it has 4 O at 1.68 to 1.78 Å, where Si had 4 O at 1.60 to 1.68 Å, and lies 0.4 Å off the site, and 2 O atoms have moved 0.7 Å off their sites, and two O have formed a bond of 1.55 Å.", "With self-interaction taken out, the study in r²SCAN traps a hole 1.60 eV from the valence-band top, at a charge of 0. Methods can differ by half an eV or more on such a carrier, even on one structure.", "No starting structure put a second hole into the first one's distortion, so a state with two may lie lower than any here, which would deepen its level or add one.", "In the study in r²SCAN, the last hole at a charge of +1 is bound hardly more deeply, if at all, than one that traps itself in the perfect crystal, which gains 0.57 eV with its self-interaction avoided. So it may belong or pass to the host, and that charge may not be stable. HSE06 often makes so wide a gap too narrow, by a few tenths of an eV or, in the widest, by over 2 eV, so levels may lie further from one edge or both than is given, and one just inside the true gap may be missed."]}, "run_times": {"this_property": ["Our DFT code, r²SCAN single point (24 atoms, 30 k-points): 13 s on 4 vCPUs (AMD EPYC).", "Our DFT code, HSE06 single point with band energies (24 atoms, 18 k-points, bands at 1 k-point): 77 s on 16 vCPUs (AMD EPYC).", "Our DFT code, r²SCAN single point with band energies (24 atoms, 63 k-points, bands at 4 k-points): 9 s on 16 vCPUs (AMD EPYC).", "Our DFT code, r²SCAN DFPT Γ-point phonons, permittivity and Born charges with their ground state (24 atoms, 30 k-points, further k-points of its own for the field's response): 55 s on 16 vCPUs (Intel Xeon).", "pydefect, finite-size charge corrections, 18 runs: 2 to 6 s each on 4 vCPUs (AMD EPYC), summing to 60 s.", "Its runs, timed or not, include those on the perfect crystal, and the semilocal search for the defect's structures."]}}